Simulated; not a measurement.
{"series": "Two layers of MoSe₂, parallel", "what_changes": "the vertical pressure", "about": "These values are gathered from the members' own records, and the series may have further members that aren't given here. A pair of members is compared in the methods that have both. The methods disagree on it if two put it in opposite orders, each by more than any stated margin, and it's otherwise too close to tell if one is within that margin. Signs are counted likewise. A percentage is null where the mean size is within the margin. Agreement between methods doesn't show that they're right.", "quantities": [{"quantity": "the size of the change in the potential's step between the two hollow stackings, in mV", "methods_and_checks": ["Plane-wave PAW DFT in VASP, for free-standing layers with static nuclei, each in its method's own structure. Any values in HSE06 or the RPA are instead single points on the r²SCAN+rVV10 structures. Each layer's type of structure is assumed, and it may never have been made in that form. r²SCAN+rVV10's steps are 10% off measured ones in bilayers and 20% in thicker stacks, for BN and dichalcogenides. It puts MoS₂'s above those of WS₂, MoSe₂ and WSe₂, where the one study of all four puts it lowest. Barriers, binding energies and gaps weren't checked against measurements, and the one wall's width that was is 51% too large. "], "members": [{"member": "0 GPa", "r²SCAN+rVV10": 96.3, "LDA": 139.3, "HSE06-D3(BJ)": 92.7}, {"member": "0.5 GPa", "r²SCAN+rVV10": 110.4, "LDA": 154.9, "HSE06-D3(BJ)": 107.0}, {"member": "1 GPa", "r²SCAN+rVV10": 124.7, "LDA": 168.9, "HSE06-D3(BJ)": 122.0}, {"member": "2 GPa", "r²SCAN+rVV10": 148.0, "LDA": 192.0, "HSE06-D3(BJ)": 146.0}, {"member": "4 GPa", "r²SCAN+rVV10": 188.4, "LDA": 229.1, "HSE06-D3(BJ)": 188.2}, {"member": "8 GPa", "r²SCAN+rVV10": 249.0, "LDA": 281.0, "HSE06-D3(BJ)": 253.0}], "agreement": {"all methods": {"on_each_member's_sign": {"agree": 6, "disagree": 0}, "on_each_pair's_order": {"agree": 15, "disagree": 0}}, "LDA against r²SCAN+rVV10": {"on_each_member's_sign": {"agree": 6, "disagree": 0}, "on_each_pair's_order": {"agree": 15, "disagree": 0}, "mean_difference": 41.4, "mean_absolute_difference_as_percent_of_the_mean_size": 27.1, "mean_absolute_difference_in_changes_between_members_as_percent_of_their_mean_size": 7.2}, "HSE06-D3(BJ) against r²SCAN+rVV10": {"on_each_member's_sign": {"agree": 6, "disagree": 0}, "on_each_pair's_order": {"agree": 15, "disagree": 0}, "mean_difference": -1.32, "mean_absolute_difference_as_percent_of_the_mean_size": 1.7, "mean_absolute_difference_in_changes_between_members_as_percent_of_their_mean_size": 4.7}}}, {"quantity": "the barrier to sliding out of the lower hollow, in meV per cell"}, {"quantity": "the spacing in the lower hollow, in Å", "methods_and_checks": ["Plane-wave PAW DFT in VASP, for free-standing layers with static nuclei, each in its method's own structure. Any values in HSE06 or the RPA are instead single points on the r²SCAN+rVV10 structures. Each layer's type of structure is assumed, and it may never have been made in that form. r²SCAN+rVV10's steps are 10% off measured ones in bilayers and 20% in thicker stacks, for BN and dichalcogenides. It puts MoS₂'s above those of WS₂, MoSe₂ and WSe₂, where the one study of all four puts it lowest. Barriers, binding energies and gaps weren't checked against measurements, and the one wall's width that was is 51% too large. "], "members": [{"member": "0 GPa", "r²SCAN+rVV10": 3.256, "LDA": 3.037}, {"member": "0.5 GPa", "r²SCAN+rVV10": 3.191, "LDA": 2.979}, {"member": "1 GPa", "r²SCAN+rVV10": 3.127, "LDA": 2.929}, {"member": "2 GPa", "r²SCAN+rVV10": 3.034, "LDA": 2.848}, {"member": "4 GPa", "r²SCAN+rVV10": 2.894, "LDA": 2.732}, {"member": "8 GPa", "r²SCAN+rVV10": 2.71, "LDA": 2.577}], "agreement": {"margin": 0.005, "all methods": {"on_each_member's_sign": {"agree": 6, "disagree": 0}, "on_each_pair's_order": {"agree": 15, "disagree": 0}}, "LDA against r²SCAN+rVV10": {"on_each_member's_sign": {"agree": 6, "disagree": 0}, "on_each_pair's_order": {"agree": 15, "disagree": 0}, "mean_difference": -0.185, "mean_absolute_difference_as_percent_of_the_mean_size": 6.1, "mean_absolute_difference_in_changes_between_members_as_percent_of_their_mean_size": 15.9}}}, {"quantity": "the gap in the hollow that is lower in r²SCAN+rVV10, in eV", "methods_and_checks": ["Plane-wave PAW DFT in VASP, for free-standing layers with static nuclei, each in its method's own structure. Any values in HSE06 or the RPA are instead single points on the r²SCAN+rVV10 structures. Each layer's type of structure is assumed, and it may never have been made in that form. r²SCAN+rVV10's steps are 10% off measured ones in bilayers and 20% in thicker stacks, for BN and dichalcogenides. It puts MoS₂'s above those of WS₂, MoSe₂ and WSe₂, where the one study of all four puts it lowest. Barriers, binding energies and gaps weren't checked against measurements, and the one wall's width that was is 51% too large. "], "members": [{"member": "0 GPa", "r²SCAN+rVV10": 1.352, "LDA": 1.111, "HSE06": 1.753}, {"member": "0.5 GPa", "r²SCAN+rVV10": 1.3, "LDA": 1.054, "HSE06": 1.697}, {"member": "1 GPa", "r²SCAN+rVV10": 1.246, "LDA": 1.002, "HSE06": 1.637}, {"member": "2 GPa", "r²SCAN+rVV10": 1.155, "LDA": 0.913, "HSE06": 1.537}, {"member": "4 GPa", "r²SCAN+rVV10": 0.99, "LDA": 0.768, "HSE06": 1.355}, {"member": "8 GPa", "r²SCAN+rVV10": 0.714, "LDA": 0.548, "HSE06": 1.049}], "agreement": {"margin": 0.02, "all methods": {"on_each_member's_sign": {"agree": 6, "disagree": 0}, "on_each_pair's_order": {"agree": 15, "disagree": 0}}, "LDA against r²SCAN+rVV10": {"on_each_member's_sign": {"agree": 6, "disagree": 0}, "on_each_pair's_order": {"agree": 15, "disagree": 0}, "mean_difference": -0.227, "mean_absolute_difference_as_percent_of_the_mean_size": 20.1, "mean_absolute_difference_in_changes_between_members_as_percent_of_their_mean_size": 11.1}, "HSE06 against r²SCAN+rVV10": {"on_each_member's_sign": {"agree": 6, "disagree": 0}, "on_each_pair's_order": {"agree": 15, "disagree": 0}, "mean_difference": 0.379, "mean_absolute_difference_as_percent_of_the_mean_size": 33.6, "mean_absolute_difference_in_changes_between_members_as_percent_of_their_mean_size": 10.3}}}, {"quantity": "a lone shear wall's width in the continuum model, in nm", "methods_and_checks": ["Plane-wave PAW DFT in VASP, for free-standing layers with static nuclei, each in its method's own structure. Any values in HSE06 or the RPA are instead single points on the r²SCAN+rVV10 structures. Each layer's type of structure is assumed, and it may never have been made in that form. r²SCAN+rVV10's steps are 10% off measured ones in bilayers and 20% in thicker stacks, for BN and dichalcogenides. It puts MoS₂'s above those of WS₂, MoSe₂ and WSe₂, where the one study of all four puts it lowest. Barriers, binding energies and gaps weren't checked against measurements, and the one wall's width that was is 51% too large. "], "members": [{"member": "0 GPa", "r²SCAN+rVV10": 4.06, "LDA": 3.47}, {"member": "0.5 GPa", "r²SCAN+rVV10": 3.7, "LDA": 3.16}, {"member": "1 GPa", "r²SCAN+rVV10": 3.42, "LDA": 2.94}, {"member": "2 GPa", "r²SCAN+rVV10": 3.02, "LDA": 2.62}, {"member": "4 GPa", "r²SCAN+rVV10": 2.53, "LDA": 2.22}, {"member": "8 GPa", "r²SCAN+rVV10": 2.02, "LDA": 1.81}]}]}